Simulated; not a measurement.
{"formula": "Ca2RuInN", "space_group": "P4/mmm", "property": "orbital make-up of the electronic states", "method": {"name": "r²SCAN, with Löwdin's projections of the states", "program": "our DFT code", "known_error": "In our tests on 61 crystals, our DFT code and VASP agreed within 0.05 eV on a centre and 1 point on a share nine times in ten, but another choice of orbitals often changes a share by 10 to 60% of itself, and typically moves a centre by 0.1 eV, or by 0.3 for an early metal's d and 0.7 for a metal's p."}, "notes": ["Our DFT code projects the states on free atoms' orbitals, made orthogonal by Löwdin's method, and our own script averages over energy, so counts and shares are approximate.", "A shell's centre is the mean energy of the middle 80% of its filled states, over all its element's atoms, and its marks are the means around their 10% and 90% points. Its count includes its share of the bonds, so a formally empty shell has one too.", "What a shell has below the lowest energy that is counted, as in the 2s bands of N, O and F, is left out, so its count can be short.", "Energies are from the Fermi level, and states are counted down to −12 eV, or −17 for In 5s. A shell may have gaps between its marks, so its centre is a mean and needn't be a level. Weight in a distant band can pull a mark far out, and the centre too.", "Densities of states are of both spins, and are converged to about 5%, except beside narrow peaks and in dips. Those at the Fermi level are averaged over about 0.1 eV, so beside a steep edge they take in its tail.", "The rest of the states lies in shells that aren't named, such as most elements' outer s, or in no orbital, as between the atoms. Most metals' empty p shells aren't projected on, so their neighbours' counts and shares take in part of that weight.", "The empty d shell of Ca is projected on for the shares, and not for the counts.", "The d shell of Ca is wide enough to take in part of the neighbours' states, so its weight at the Fermi level can be too high.", "These states are calculated without spin–orbit coupling, which would split In 5p."], "structure": {"cell": {"a": 5.051, "c": 3.829}, "sites": [["Ca", "2e", 0, 0.5, 0.5], ["Ru", "1a", 0, 0, 0], ["In", "1c", 0.5, 0.5, 0], ["N", "1b", 0, 0, 0.5]], "relaxed_in": "r²SCAN", "starting_structure": "a calculated one from the Alexandria database"}, "values": {"filled_shells": {"Ru 4d": {"electrons_per_atom": 7.1, "centre_eV": -2.27, "lower_mark_eV": -5.5, "upper_mark_eV": -1.0}, "In 5s": {"electrons_per_atom": 1.6, "centre_eV": -5.7, "lower_mark_eV": -6.7, "upper_mark_eV": -3.1}, "In 5p": {"electrons_per_atom": 2.7, "centre_eV": -1.73, "lower_mark_eV": -3.5, "upper_mark_eV": -0.5}, "N 2p": {"electrons_per_atom": 4.3, "centre_eV": -4.61, "lower_mark_eV": -6.4, "upper_mark_eV": -2.3}}, "states_at_the_fermi_level_per_eV_per_atom": 0.26, "mean_states_per_eV_per_atom_in_ranges_from_the_fermi_level": {"−1.5 to 0 eV": 0.54, "−0.3 to 0 eV": 0.26, "0 to 0.3 eV": 0.31, "0 to 1.5 eV": 0.49}, "shares_at_the_fermi_level_percent": {"Ru 4d": 34, "In 5p": 26, "Ca 3d": 24, "N 2p": 8, "In 5s": 2, "the rest": 7}, "states_at_the_fermi_level_per_eV_per_atom_of_its_element": {"Ca 3d": 0.15, "Ru 4d": 0.44, "In 5s": 0.025, "In 5p": 0.34, "N 2p": 0.1}}, "ground_state": {"method": "r²SCAN", "program": "our DFT code", "energy_above_hull_meV_per_atom": 83, "magnetic_order": "none"}, "notes_on_the_results": {"notes": ["Within 1.5 eV of the Fermi level the density of states, per eV and atom and averaged over about 0.1 eV, is highest (1.54) at the lower end of that range. Within 1.5 eV of the Fermi level it is lowest (0.26) at the Fermi level."]}, "run_times": {"this_property": ["Our DFT code, r²SCAN single point with density of states, 2 runs (5 atoms, 441 k-points, 2,873-point k-mesh for the density of states): 20 to 22 s each on 4 vCPUs (AMD EPYC).", "Of these, the runs added for the analysis of the shells (methods run: r²SCAN) used 88 vCPU-seconds.", "Of these, the runs added for the analysis of the Fermi level (methods run: r²SCAN) used 80 vCPU-seconds.", "A calculation may also rest on runs that weren't added for it."]}}